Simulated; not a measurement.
{"material": "amorphous SiO₂/largely crystalline HfO₂ with an oxide layer of 75% Zr and 25% P", "family": "dipole layers between amorphous silica and largely crystalline hafnia", "design": {"dopant": "P", "codopant": "Zr", "share": 75}, "added_cations_1e14_per_cm2": {"P": 1.81, "Zr": 5.44}, "method": "Learned potentials made this structure. NEP89 quenched the two films, and PET-MAD relaxed them, and then, with every mass set to 25 u, melted the middle of the stack at 5000 K, held it at 3200 K for 4.5 ps, cooled it to 1400 K in 9 ps and then to 100 K, and relaxed it. r²SCAN at 500 eV (PAW, Γ point, dipole correction) then relaxed it for up to 12 steps, towards 0.12 eV/Å. Atoms tagged 0 stayed where the potentials put them, and those tagged 2 moved as one body. The undoped stacks' and crystalline oxides' values were calculated beforehand in the DFT code, with the same PAW files. A threshold shift is the vacuum step of a blank, which is the same stack with a layer of HfO₂, less this stack's. In trials with P alone, no chain of bonds joined the silica to the hafnia in 3 of 16 cells. The shift of such a cell is that of two separate faces with the oxide between them, and not of a bonded gate stack.", "check_against_measurements": "This method missed its check: for six elements, differences between mean shifts were 0.32 V off, where 0.25 was allowed and predicting no change gives 0.44. That supports a large change's direction, and not its size. The other quantities are unchecked. No measured shift was compared for P. No measured shift was compared for Zr.", "limits": "There is no silicon channel, gate metal or fixed charge, and the layer was put at the interface by hand. The potentials have no explicit long-range electrostatics. PET-MAD's energies favour large dipoles more than r²SCAN's do, so it probably exaggerates differences between layers. The slab's free faces can set its gap. The melt's height is fixed by an assumed volume for each oxide, which the added thickness mostly repeats.", "note": "This is one small glass. Its step scatters from glass to glass by 0.6 to 1.2 V, depending on the layer, so only the mean of many is a prediction. A state's shares are as the DFT code divides it among the atoms, and another division would give other shares.", "zero_of_the_shifts": "The blank only adds HfO₂ to HfO₂, which should shift nothing, yet its vacuum step lies 0.26 ± 0.05 V from that of the stack with no layer, for an unknown cause. So the zero of these shifts is unsure by about that much, and those from the blank were mostly more negative than the measured ones. This layer's mean shift is negative from the blank and positive from the stack with no layer, so the calculation doesn't show which way it moves a threshold.", "threshold_shift_of_all_cells_V": {"mean": -0.114, "standard_error": 0.075, "cells": 125, "mean_from_the_stack_with_no_layer": 0.138}, "r2SCAN": {"vacuum_step_hafnia_less_silica_eV": -0.569, "slab_gap_eV": 3.542, "highest_filled_state_shares": {"O": 0.96, "Si": 0.0, "Hf": 0.04, "Zr": 0.0, "P": 0.0}, "lowest_empty_state_shares": {"O": 0.35, "Si": 0.01, "Hf": 0.04, "Zr": 0.59, "P": 0.01}, "threshold_shift_V": -1.375, "largest_force_left_eV_per_angstrom": 0.095, "dopants": {"P": {"effective_coordination_number": 3.92, "oxygen_bond_angstrom": 1.527, "share_of_its_oxygens_on_Si": 0.38, "share_of_its_oxygens_on_Hf": 0.0}, "Zr": {"effective_coordination_number": 4.81, "oxygen_bond_angstrom": 2.053, "share_of_its_oxygens_on_Si": 0.29, "share_of_its_oxygens_on_Hf": 0.46}}, "Si_O_Si_bridges": 43, "oxygens_on_one_Si": 10, "O_O_bonds": 0}, "structure_from_the_learned_potentials": {"cell_angstrom": [10.5, 10.5, 30.0], "elements": "O O O O O Si Si O Si Si Si Si O O O O O O Si O O O Si O Si Si O Si Si O O O O O O Si O O O O Si O O O O Si Si Si O O O Si Si Si O O O O O O O Si O O O Si O O Si Si O O Hf Hf O Hf Hf O Hf O O O O O Hf O O O O Hf O O Hf Hf Hf Hf Hf O Hf O O Hf Hf O O O O O O O O Hf O O Hf O Hf O O O O O Hf O O Hf O O O O O Hf O O O O Hf O Hf O O O Hf O Zr P Zr O O O O O O O O P O O O O O O Zr O Zr O O Zr Zr", "tags": "1110001010101101001111000100110001011100111010110101001111011100011100002121211222111211111221211111222121112222222222212111111221222111211212221111111111111111111111111", "positions_angstrom": [[7.387, 0.655, 10.004], [1.173, 8.281, 10.059], [0.366, 10.201, 14.19], [3.056, 2.138, 5.513], [9.836, 2.84, 7.806], [6.588, 8.017, 8.763], [10.353, 8.665, 14.082], [6.633, 6.939, 7.559], [2.711, 8.248, 9.552], [5.746, 5.693, 7.071], [8.203, 4.181, 11.615], [9.728, 3.36, 6.252], [9.469, 9.669, 10.623], [3.82, 10.171, 13.546], [7.892, 8.933, 8.608], [3.267, 5.696, 11.774], [4.562, 0.267, 6.681], [6.863, 2.815, 7.746], [6.709, 6.848, 11.624], [1.854, 3.521, 11.372], [9.226, 4.387, 10.376], [6.343, 7.324, 10.154], [1.737, 2.535, 6.347], [1.404, 1.349, 7.423], [3.181, 6.99, 6.926], [10.209, 5.667, 10.132], [0.522, 5.616, 8.755], [4.098, 9.515, 7.547], [10.18, 1.16, 13.889], [2.802, 9.114, 15.604], [2.936, 9.624, 8.699], [5.341, 8.984, 8.436], [10.031, 4.957, 6.377], [2.903, 1.302, 11.819], [1.696, 6.51, 6.525], [1.443, 1.964, 11.356], [5.609, 0.882, 11.964], [3.62, 8.177, 10.894], [3.284, 7.019, 8.561], [5.412, 4.876, 8.432], [4.182, 1.091, 12.802], [0.762, 1.622, 9.902], [7.035, 5.269, 11.525], [1.871, 3.975, 7.116], [7.553, 2.702, 11.682], [6.883, 3.196, 6.151], [10.285, 8.308, 10.933], [1.872, 4.943, 12.096], [3.531, 8.483, 6.424], [1.674, 4.978, 13.684], [0.426, 2.668, 5.391], [3.805, 7.159, 12.122], [5.512, 3.273, 8.546], [0.095, 1.511, 8.379], [9.402, 7.067, 10.303], [7.672, 7.831, 12.412], [0.724, 5.785, 11.37], [0.047, 8.222, 12.523], [6.562, 4.777, 6.022], [4.745, 2.109, 13.952], [8.57, 1.114, 13.783], [8.534, 10.169, 9.404], [9.449, 0.382, 8.281], [4.343, 6.039, 6.346], [8.344, 2.953, 5.544], [6.542, 1.695, 10.886], [5.565, 2.66, 10.03], [5.35, 6.991, 12.536], [0.892, 5.282, 7.217], [4.426, 1.811, 6.304], [4.299, 2.592, 7.727], [5.72, 2.302, 5.456], [7.365, 1.734, 24.179], [10.108, 3.26, 19.805], [2.112, 0.59, 24.598], [0.222, 7.094, 20.537], [3.865, 1.74, 24.178], [6.737, 5.274, 18.442], [7.02, 2.175, 18.156], [2.109, 5.844, 24.606], [0.362, 2.993, 22.6], [9.112, 8.283, 24.548], [3.889, 3.473, 18.303], [8.6, 6.779, 20.469], [4.189, 2.891, 20.296], [5.617, 0.59, 24.602], [4.719, 5.238, 16.172], [6.731, 10.258, 15.306], [3.06, 9.063, 18.475], [7.278, 5.208, 20.338], [8.582, 3.329, 18.61], [0.36, 5.519, 22.791], [3.86, 6.994, 24.176], [3.957, 6.305, 20.77], [9.113, 9.651, 23.069], [6.921, 9.493, 17.256], [7.274, 8.394, 20.396], [0.378, 8.416, 19.062], [9.699, 10.183, 19.079], [9.013, 9.471, 20.926], [9.11, 5.842, 24.609], [0.362, 1.736, 24.179], [5.614, 9.655, 23.073], [5.696, 9.655, 20.921], [5.612, 5.846, 24.605], [3.441, 1.093, 20.084], [5.958, 6.852, 20.708], [1.107, 3.069, 18.423], [7.365, 0.268, 22.781], [5.612, 3.032, 24.553], [9.113, 3.028, 24.561], [2.112, 9.657, 23.07], [2.109, 8.285, 24.542], [0.361, 8.245, 22.589], [7.363, 6.991, 24.178], [0.361, 0.272, 22.783], [9.112, 4.401, 23.086], [7.372, 2.991, 22.6], [5.608, 8.286, 24.548], [3.879, 6.163, 18.768], [3.863, 8.246, 22.59], [5.708, 8.384, 18.553], [2.196, 4.898, 18.446], [2.795, 4.477, 20.569], [3.006, 1.598, 16.261], [4.501, 10.098, 19.355], [9.044, 4.469, 13.002], [7.367, 8.24, 22.592], [3.861, 5.518, 22.793], [8.219, 8.805, 18.613], [3.866, 0.272, 22.786], [5.612, 4.406, 23.084], [2.114, 3.031, 24.553], [2.091, 4.154, 16.374], [0.606, 10.472, 17.449], [1.61, 6.529, 17.238], [0.36, 6.993, 24.175], [8.858, 8.638, 14.67], [5.538, 6.454, 17.511], [9.111, 0.585, 24.599], [8.952, 4.305, 21.054], [7.364, 5.518, 22.792], [2.109, 4.404, 23.082], [3.864, 2.994, 22.596], [4.153, 3.301, 16.302], [3.666, 8.893, 14.405], [7.054, 7.972, 14.371], [5.658, 0.408, 17.982], [6.052, 2.446, 16.382], [9.613, 5.021, 15.368], [7.497, 5.923, 14.38], [10.126, 1.331, 20.03], [3.033, 7.823, 13.431], [0.138, 2.112, 15.12], [8.269, 0.634, 17.805], [8.423, 4.733, 14.439], [6.853, 7.604, 16.399], [0.325, 1.659, 12.472], [0.482, 5.35, 19.538], [7.685, 3.485, 14.822], [5.012, 8.366, 14.791], [5.416, 4.514, 21.014], [1.022, 5.65, 15.411], [6.046, 2.328, 19.81], [1.634, 8.625, 17.325], [0.666, 7.662, 15.084], [2.179, 7.147, 20.859], [6.786, 1.593, 14.576], [1.206, 1.855, 16.775]]}, "structure_after_r2SCAN": {"cell_angstrom": [10.5, 10.5, 30.0], "elements": "O O O O O Si Si O Si Si Si Si O O O O O O Si O O O Si O Si Si O Si Si O O O O O O Si O O O O Si O O O O Si Si Si O O O Si Si Si O O O O O O O Si O O O Si O O Si Si O O Hf Hf O Hf Hf O Hf O O O O O Hf O O O O Hf O O Hf Hf Hf Hf Hf O Hf O O Hf Hf O O O O O O O O Hf O O Hf O Hf O O O O O Hf O O Hf O O O O O Hf O O O O Hf O Hf O O O Hf O Zr P Zr O O O O O O O O P O O O O O O Zr O Zr O O Zr Zr", "tags": "1110001010101101001111000100110001011100111010110101001111011100011100002121211222111211111221211111222121112222222222212111111221222111211212221111111111111111111111111", "positions_angstrom": [[7.39, 0.616, 9.988], [1.195, 8.233, 10.08], [0.335, 10.063, 14.153], [3.056, 2.138, 5.513], [9.836, 2.84, 7.806], [6.588, 8.017, 8.763], [10.345, 8.515, 14.079], [6.633, 6.939, 7.559], [2.723, 8.247, 9.556], [5.746, 5.693, 7.071], [8.177, 4.129, 11.548], [9.728, 3.36, 6.252], [9.49, 9.626, 10.615], [3.95, 10.051, 13.508], [7.892, 8.933, 8.608], [3.236, 5.7, 11.654], [4.562, 0.267, 6.681], [6.863, 2.815, 7.746], [6.699, 6.764, 11.591], [1.954, 3.428, 11.355], [9.178, 4.348, 10.293], [6.347, 7.31, 10.142], [1.737, 2.535, 6.347], [1.404, 1.349, 7.423], [3.181, 6.99, 6.926], [10.194, 5.608, 10.123], [0.522, 5.616, 8.755], [4.098, 9.515, 7.547], [10.16, 1.022, 13.837], [2.743, 9.089, 15.519], [2.936, 9.624, 8.699], [5.341, 8.984, 8.436], [10.031, 4.957, 6.377], [2.91, 1.159, 11.774], [1.696, 6.51, 6.525], [1.473, 1.891, 11.347], [5.634, 0.836, 11.958], [3.662, 8.194, 10.873], [3.284, 7.019, 8.561], [5.412, 4.876, 8.432], [4.179, 0.995, 12.772], [0.756, 1.602, 9.896], [6.974, 5.18, 11.441], [1.871, 3.975, 7.116], [7.56, 2.642, 11.637], [6.883, 3.196, 6.151], [10.29, 8.254, 10.932], [1.909, 4.865, 12.057], [3.531, 8.483, 6.424], [1.779, 4.863, 13.648], [0.426, 2.668, 5.391], [3.8, 7.134, 12.073], [5.512, 3.273, 8.546], [0.095, 1.511, 8.379], [9.418, 7.022, 10.281], [7.707, 7.681, 12.393], [0.68, 5.634, 11.381], [0.044, 8.102, 12.509], [6.562, 4.777, 6.022], [4.695, 2.042, 13.91], [8.561, 0.934, 13.638], [8.554, 10.148, 9.407], [9.449, 0.382, 8.281], [4.343, 6.039, 6.346], [8.344, 2.953, 5.544], [6.54, 1.652, 10.861], [5.558, 2.62, 10.014], [5.341, 6.942, 12.504], [0.892, 5.282, 7.217], [4.426, 1.811, 6.304], [4.299, 2.592, 7.727], [5.72, 2.302, 5.456], [7.33, 1.26, 24.046], [10.122, 2.909, 19.695], [2.077, 0.116, 24.466], [0.131, 6.818, 20.38], [3.83, 1.266, 24.046], [6.681, 4.832, 18.229], [7.095, 1.962, 17.977], [2.074, 5.37, 24.474], [0.327, 2.519, 22.467], [9.077, 7.809, 24.415], [3.897, 3.163, 18.131], [8.538, 6.326, 20.239], [4.224, 2.596, 20.079], [5.582, 0.116, 24.469], [4.626, 5.014, 16.033], [6.727, 10.045, 15.172], [3.011, 8.78, 18.355], [7.206, 4.734, 20.15], [8.74, 3.019, 18.336], [0.325, 5.045, 22.659], [3.825, 6.52, 24.044], [3.917, 5.969, 20.692], [9.078, 9.177, 22.937], [6.875, 9.256, 17.154], [7.27, 7.965, 20.273], [0.321, 8.094, 18.863], [9.658, 9.863, 18.926], [9.103, 8.925, 20.789], [9.075, 5.368, 24.476], [0.326, 1.262, 24.047], [5.579, 9.181, 22.941], [5.668, 9.208, 20.798], [5.577, 5.372, 24.473], [3.548, 0.776, 19.972], [5.933, 6.45, 20.476], [1.219, 2.695, 18.426], [7.33, -0.206, 22.648], [5.577, 2.558, 24.421], [9.078, 2.554, 24.429], [2.076, 9.183, 22.937], [2.074, 7.811, 24.41], [0.326, 7.771, 22.457], [7.328, 6.517, 24.046], [0.326, -0.202, 22.651], [9.077, 3.927, 22.954], [7.337, 2.517, 22.468], [5.573, 7.812, 24.416], [3.88, 5.82, 18.678], [3.828, 7.772, 22.457], [5.642, 8.078, 18.367], [2.168, 4.616, 18.373], [2.777, 4.118, 20.439], [2.946, 1.404, 16.061], [4.5, 9.726, 19.24], [9.025, 4.401, 12.921], [7.332, 7.766, 22.459], [3.826, 5.044, 22.66], [8.146, 8.53, 18.506], [3.831, -0.202, 22.653], [5.577, 3.932, 22.951], [2.079, 2.557, 24.421], [1.988, 3.894, 16.319], [0.575, 10.229, 17.358], [1.631, 6.281, 17.146], [0.325, 6.519, 24.043], [8.857, 8.436, 14.674], [5.514, 6.136, 17.404], [9.076, 0.111, 24.467], [8.871, 3.857, 20.905], [7.329, 5.044, 22.66], [2.074, 3.93, 22.95], [3.829, 2.52, 22.464], [4.14, 3.052, 16.124], [3.662, 8.799, 14.386], [7.022, 7.824, 14.341], [5.675, 0.173, 17.965], [6.051, 2.195, 16.24], [9.562, 4.915, 15.287], [7.398, 5.73, 14.287], [9.98, 0.98, 19.936], [3.015, 7.772, 13.372], [0.039, 1.97, 15.088], [8.257, 0.342, 17.626], [8.381, 4.59, 14.365], [6.852, 7.333, 16.299], [0.372, 1.577, 12.47], [0.439, 5.027, 19.411], [7.707, 3.292, 14.714], [4.953, 8.192, 14.843], [5.342, 4.187, 20.915], [1.007, 5.435, 15.372], [6.205, 2.292, 19.647], [1.581, 8.37, 17.188], [0.695, 7.511, 15.057], [2.116, 6.818, 20.652], [6.791, 1.395, 14.454], [1.176, 1.621, 16.693]]}, "run_times": ["melt and quench of 2 cells with the learned potential PET-MAD, 64 runs (169 atoms): 2,249 to 5,240 s each on 4 vCPUs (AMD EPYC, Intel Xeon).", "r²SCAN relaxation, 126 runs (169 atoms): 118 to 813 s each on 16 vCPUs (AMD EPYC, Intel Xeon).", "HSE06 single point, 3 runs (169 atoms): 500 to 731 s each on 16 vCPUs (AMD EPYC)."]}